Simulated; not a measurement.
{"formula": "Y6Al2SiS14", "space_group": "P3", "property": "Pockels effect", "method": {"name": "r²SCAN perturbation theory for χ⁽²⁾, the Raman tensors, the Born charges and the vibrations at Γ, in a clamped cell at 0 K and at low optical frequency", "program": "The DFT code, with our own scripts for combining those by Veithen, Gonze and Ghosez's formula", "known_error": "In our tests on ten bulk crystals with gaps over 1.5 eV in r²SCAN, a main entry was typically 16% from the measured one and 0.6 to 1.3 times it, but three or four times off against films of AlN and GaN, and other entries were rougher."}, "notes": ["r is in Voigt's notation, with x along a and z along c. Symmetry gives the entries that aren't listed, and all change sign in the inverted crystal.", "Each largest value is over all polarisations of the light and directions of the field. The field's sense, which isn't given, is the one that makes r positive, and its parts' signs follow that.", "A field E changes the refractive index n by −n³rE/2.", "The remaining notes are on the crystal's structure and ground state.", "The gap in r²SCAN is typically 20 to 30% too narrow, by our tests."], "values": {"largest_r_pm_per_V": 2.88, "largest_n3r_pm_per_V": 45.0, "largest_n3r_over_the_permittivity_along_the_field_pm_per_V": 2.47, "of_the_largest_r": {"light_polarised": "along c", "field": "along c", "electrons_part_pm_per_V": 0.68, "ions_part_pm_per_V": 2.2, "clamped_permittivity_along_the_field": 18.2, "vibrations_that_give_most": [{"frequency_cm-1": 93, "part_pm_per_V": 0.9, "kinetic_energy": "62% on Y and 33% on S"}, {"frequency_cm-1": 173, "part_pm_per_V": 0.78, "kinetic_energy": "48% on S and 44% on Y"}, {"frequency_cm-1": 103, "part_pm_per_V": 0.38, "kinetic_energy": "79% on Y and 17% on S"}]}, "r_pm_per_V": {"r33": -2.88, "r13": 1.5, "r51": 0.55, "r11": -0.44, "r22": -0.36, "r41": 0.06}, "electrons_parts_pm_per_V": {"r33": -0.68, "r13": 0.15, "r51": 0.15, "r11": -0.18, "r22": -0.09, "r41": 0.0}, "ions_parts_pm_per_V": {"r33": -2.2, "r13": 1.36, "r51": 0.4, "r11": -0.25, "r22": -0.26, "r41": 0.06}, "refractive_indices_for_light_polarised": {"across c": 2.527, "along c": 2.501}}, "structure": {"cell": {"a": 9.699, "c": 5.924}, "sites": [["Y", "3d", 0.1132, 0.2986, 0], ["Y", "3d", 0.4729, 0.4383, 0.513], ["Al", "1a", 0, 0, 0.5845], ["Al", "1b", "1/3", "2/3", 0.6898], ["Si", "1c", "2/3", "1/3", 0.0895], ["S", "1a", 0, 0, 0.2114], ["S", "1c", "2/3", "1/3", 0.7319], ["S", "3d", 0.0981, 0.5684, 0.9243], ["S", "3d", 0.1862, 0.4243, 0.4586], ["S", "3d", 0.2417, 0.146, 0.7403], ["S", "3d", 0.4373, 0.1893, 0.2344]], "relaxed_in": "r²SCAN", "starting_structure": "a calculated one from the Materials Project"}, "ground_state": {"method": "r²SCAN", "program": "dft", "energy_above_hull_meV_per_atom": 5, "magnetic_order": "none"}, "notes_on_the_results": {"notes": ["The electrons' response keeps r²SCAN's own gap, which is about 2.9 eV on its k-mesh, though a mesh can miss the band edges. The cell is clamped, as above its acoustic resonances, so the part that a piezoelectric strain adds is left out.", "The product n³r is largest for about the same light and field as r.", "The ratio of n³r to the clamped permittivity along the field is largest for about the same light and field as r."]}, "run_times": {"this_property": ["r²SCAN DFPT Raman tensors and χ⁽²⁾ with their ground state (23 atoms, 12 k-points, 45-point k-mesh for the density and further k-points of its own for the field's response): 5.6 min on 16 vCPUs (Intel Xeon).", "r²SCAN DFPT Γ-point phonons, permittivity and Born charges with their ground state (23 atoms, 24 k-points, further k-points of its own for the field's response): 58 s on 16 vCPUs (AMD EPYC).", "Together these used 1.8 vCPU-hours."]}}